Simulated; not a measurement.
{"formula": "RbK2SbCl6", "space_group": "R3", "property": "relaxed structure and formation energy", "method": {"name": "r²SCAN+rVV10", "program": "dft"}, "notes": ["A learned potential took the relaxation's first steps, and DFT finished it. No distortion of lower symmetry was looked for, except any that an order of spins or orbitals brings, so the crystal may be unstable against one.", "The values with spin–orbit coupling rest on a further run, with no atom moved. All the others leave it out.", "The hull is built from a list of measured and predicted phases of these elements, in the same method. Most of those were relaxed by a learned potential and then loosely by DFT, which in a few left the potential's cell as it was.", "A label such as K1 counts that element's sites, in the structure's order.", "The formation energy is relative to bcc Rb, bcc K, rhombohedral Sb and Cl₂ molecules.", "The gap of a halide in r²SCAN+rVV10 is typically 25 to 35% too narrow, by our tests.", "With spin–orbit coupling a gap in r²SCAN+rVV10 is usually too narrow, so it needn't be nearer the real one than the gap without."], "structure": {"cell": {"a": 7.746, "c": 19.252}, "sites": [["Rb", "3a", 0, 0, 0], ["K", "3a", 0, 0, 0.211], ["K", "3a", 0, 0, 0.7259], ["Sb", "3a", 0, 0, 0.5128], ["Cl", "9b", 0.0037, 0.7384, 0.5975], ["Cl", "9b", 0.0492, 0.3432, 0.109]], "relaxed_in": "r²SCAN+rVV10", "before_relaxation": {"source": "a calculated one from the Alexandria database", "space_group": "R3", "cell": {"a": 7.816, "c": 20.312}, "sites": [["Rb", "3a", 0, 0, 0], ["K", "3a", 0, 0, 0.2057], ["K", "3a", 0, 0, 0.7192], ["Sb", "3a", 0, 0, 0.5116], ["Cl", "9b", 0.0061, 0.7377, 0.5933], ["Cl", "9b", 0.0546, 0.3518, 0.1083]]}}, "values": {"formation_energy_eV_per_atom": -1.806, "energy_above_hull_meV_per_atom": 46, "cohesive_energy_eV_per_atom": 3.14, "band_gap_eV": 3.95, "gap_is_direct": true, "least_direct_gap_eV": 3.95, "density_g_per_cm3": 2.48, "volume_Å3_per_atom": 33.35, "magnetic_order": "none", "formation_energy_with_spin_orbit_eV_per_atom": -1.802, "band_gap_with_spin_orbit_eV": 3.69, "least_direct_gap_with_spin_orbit_eV": 3.71, "dimensions_of_bonding": 3, "is_polar": true, "nearest_neighbours_Å": {"Sb–Cl": 2.61, "K–Cl": 3.08, "Rb–Cl": 3.17}, "neighbours": {"Rb": "6 Cl (3 at 3.17 and 3 at 3.26 Å) [RbCl₆ octahedron, angles 83 to 104°]", "K1": "6 Cl (3 at 3.09 and 3 at 3.17 Å)", "K2": "6 Cl (3 at 3.08 and 3 at 3.21 Å) [KCl₆ octahedron, angles 67 to 111°]", "Sb": "6 Cl (3 at 2.61 and 3 at 2.73 Å) [SbCl₆ octahedron, angles 85 to 97°]", "Cl1": "1 Sb at 2.61 Å, 2 K at 3.09 and 3.21 Å and 1 Rb at 3.17 Å", "Cl2": "1 Sb at 2.73 Å, 2 K at 3.08 and 3.17 Å and 1 Rb at 3.26 Å"}, "lowest_mixture_of_other_formulas": [{"formula": "K2SbCl5", "space_group": "P2_1/c", "share_of_atoms": 0.4, "formation_energy_eV_per_atom": -1.736, "structure_is_from": "the Materials Project"}, {"formula": "Rb2SbCl5", "space_group": "P2_1/c", "share_of_atoms": 0.4, "formation_energy_eV_per_atom": -1.751, "structure_is_by_analogy": true}, {"formula": "KCl", "space_group": "Fm-3m", "share_of_atoms": 0.2, "formation_energy_eV_per_atom": -2.288, "structure_is_from": "the Materials Project"}], "energy_above_that_mixture_meV_per_atom": 46}, "notes_on_the_results": {"notes": ["Another structure of this formula, one from the Materials Project in space group Fm-3m, lies 108 meV per atom above the crystal.", "No moments survive from a start with parallel spins.", "The band gap is direct, at the zone-boundary point k = (0, 0, 1.5). Here k is in the reciprocal axes of the conventional cell."], "on_the_method": {"known_error": "On compounds with a large volume per atom in our tests, it missed measured formation enthalpies by 0.06 eV per atom and volumes by 1.7% on average. Its competing phases and elements may have used any of our builds. Put on one zero, their energies agreed within 0.13 meV per atom in nine of ten, but about one magnetic run in fifty ended in another state."}}, "run_times": {"relaxation_and_ground_state": ["The learned potential PET-MAD, first guess at the structure, which DFT may not use (10 atoms): 11 s on 4 vCPUs (AMD EPYC).", "r²SCAN+rVV10 single point, 3 runs (10 atoms): from 8 s (16 k-points) to 23 s (5×5×5 k-mesh) on 4 vCPUs (Intel Xeon), summing to 47 s.", "r²SCAN+rVV10 relaxation (10 atoms, 3×3×3 k-mesh, 6 steps): 21 s on 4 vCPUs (Intel Xeon).", "r²SCAN+rVV10 single point with band energies (10 atoms, 3×3×3 k-mesh, bands at 47 k-points): 12 s on 16 vCPUs (Intel Xeon).", "r²SCAN+rVV10 single point with band energies (10 atoms, 3×3×3 k-mesh, bands at 3 k-points): 11 s on 4 vCPUs (Intel Xeon).", "r²SCAN+rVV10+SOC single point with band energies, 2 runs (10 atoms, 16 k-points): 8 s (with a search for the band edges over many further k-points) and 10 s (bands at 7 k-points) on 16 vCPUs (Intel Xeon).", "Together these used 14 vCPU-minutes."]}}